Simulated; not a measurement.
{"formula": "Sc6InSn", "space_group": "P4/mmm", "property": "optical response and colour of a metal", "method": {"name": "r²SCAN", "program": "dft", "known_error": "In our tests on 21 metals, its reflectance near 633 nm missed the measured one by 4 percentage points in the median, but by 19 to 28 in copper, TiN and AuAl₂, and in an earlier test by 38 in VN."}, "notes": ["The spectrum is that of independent particles, without local fields or spin–orbit coupling. The free electrons' damping isn't calculated, but taken as 0.1 eV. The transitions between bands are smeared by 0.1 eV, and their lifetimes, which would smooth peaks and dips, are left out.", "A reflectance is a flat surface's at normal incidence, and the colour is that of its mirror reflection in daylight. They and ε are means over polarisations. The film is free-standing and has that mean ε, and the sunlight is AM1.5G. The sphere is far smaller than the wavelength, and a value for a range is a mean over photon energy.", "These are the figures of the magnetic order that is given, and can change much with that order. The plasma energy and colour can be far off if the moments are false.", "The lowest plasmon is taken as the first energy at which ε₁ rises through zero with an ε₂ under 2, or under 5 if that zero is sharp. The strongest peak of energy loss can lie far higher. Over 8 eV ε₁ often grazes zero, so the plasmon can be many eV wide, and another zero could have counted. Its energy hasn't been tested against measurement.", "The remaining notes are on the crystal's structure and ground state.", "r²SCAN can give a metal moments that are too large, or that the real one lacks, and can choose the wrong order."], "values": {"unscreened_plasma_energy_of_free_electrons_eV": 2.76, "least_unscreened_plasma_energy_over_polarisations_eV": 2.61, "polarisation_of_plasmon_and_onset": "none, as they are those of the mean ε", "lowest_plasmon_eV": 13.6, "interband_onset_eV": null, "reflectance_percent": {"450 nm": 40, "550 nm": 48, "633 nm": 53, "650 nm": 53}, "permittivity_at_633_nm": {"ε1": -2.3, "ε2": 16}, "interband_ε2": {"0.5 eV": 61, "0.75 eV": 38, "1 eV": 27, "1.25 eV": 22, "1.5 eV": 16, "2 eV": 15, "3 eV": 8.8, "5 eV": 9.1}, "plasmonic_quality_−ε1/ε2_at_633_nm": 0.14, "colour_CIELAB": {"L*": 75, "a*": 0, "b*": 9, "C*": 9}, "sunlight_absorbed_by_an_opaque_piece_percent": 47, "daylight_through_a_10_nm_film_percent": 34, "width_of_hyperbolic_range_eV": 0.0, "absorption_of_a_small_sphere_in_water_um2_per_um3": {"400 to 700 nm": 21, "700 to 1350 nm": 7.1}, "mean_interband_ε2_from_800_to_2500_nm": 30}, "structure": {"cell": {"a": 4.521, "c": 9.035}, "sites": [["Sc", "1a", 0, 0, 0], ["Sc", "1b", 0, 0, 0.5], ["Sc", "4i", 0, 0.5, 0.2496], ["In", "1c", 0.5, 0.5, 0], ["Sn", "1d", 0.5, 0.5, 0.5]], "relaxed_in": "r²SCAN", "starting_structure": "a calculated one from the Alexandria database"}, "ground_state": {"method": "r²SCAN", "program": "dft", "energy_above_hull_meV_per_atom": 14, "magnetic_order": "ferromagnetic"}, "notes_on_the_results": {"notes": ["The free electrons' plasma energy is 2.76 eV (2.8 across c and 2.6 along c). The mean ε₁ first rises through zero at 1.54 eV, but with an ε₂ of 16 that is too damped to count as a plasmon. The lowest zero that is sharp, or has little loss, is the plasmon at 13.60 eV.", "Up to 8 eV, the mean ε₂ of the transitions between bands has a local peak of 9.7 at 4.8 eV. It is already over 1 at 0.3 eV, the lowest energy that is looked at, so no onset is given. A clear window, in which it stays under 1 just above the plasmon, is looked for only where the plasmon lies under 5 eV.", "At 633 nm, depending on the polarisation, it reflects 51% across c and 56% along c, a contrast of 5 points.", "Between 0.5 and 5 eV, a small sphere of it in water absorbs with its most prominent peak at 4.24 eV, where its cross-section for each volume is 46 μm² per μm³ and ε is 0.51 + 7.4i for the polarisation that absorbs most. The sphere's plasmon needs ε₁ near −3.5 and a small ε₂.", "From 2.58 eV to 2.65 eV, ε₁ is negative for one polarisation and positive for another, and that is the widest of several such stretches. But to count as hyperbolic it has to be larger in size than ε₂ in both, and no such range is 0.05 eV wide. Within that stretch it comes nearest at 2.62 eV, where ε is −0.40 + 9.1i across c and 0.44 + 9.1i along c."]}, "run_times": {"this_property": ["r²SCAN single point with independent-particle optics (8 atoms, 486 k-points, 133 bands, k·p interpolation between the k-points, spin-polarised): 2.9 min on 4 vCPUs (AMD EPYC)."]}}